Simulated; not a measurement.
{"material": "Fm-3m Ag(100) on Fm-3m TaN(100)", "family": "joints between two conductors", "design": {"substrate": "TaN Fm-3m", "film": "Ag", "fit": 1}, "method": "One abrupt interface between two stoichiometric slabs in vacuum, at 0 K, with the film strained to the substrate. Indices are on the axes of each space group's standard setting. Each crystal was relaxed beforehand in r²SCAN+rVV10 in VASP. The learned potential PET-MAD ranked its faces and endings, and with D3 chose the arrangement, and but for magnetic metals and some other magnets set the film's thinning and inner displacements and each slab's far face, which DFT holds as they are. r²SCAN+rVV10 in our DFT code (PAW, 480 eV, dipole correction) relaxed up to 6 Å on each side of the interface, and the same atoms of each slab alone, for up to three pairs of endings. The values are those of the pair with the highest work of separation less the cost of its two cuts, which is the potential's less what the bare slabs gain in DFT.", "check_against_measurements": {"summary": "The works were compared with published values for 30 pairs. The 6 pairs of solid elements, whose values rest on estimated surface energies, were 0.27 J/m² off (root mean square), but the 24 of a metal on a carbide, nitride or boride, mostly measured as liquid drops and then raised by 28% (the median by which the solid metals' calculated surface energies exceed their liquids' measured surface tensions), were 1.3 J/m² too high on average, and their differences hardly beat predicting none (1.15 against 1.26 J/m²). The work functions of 41 faces, nearly all of elements, were 0.31 eV off, and 0.11 eV too low on average. Works between other compounds, and the distance, are unchecked. About a fifth of the library was added after this comparison: most of its magnets, ordered alloys and semimetals, every crystal of over 24 atoms, and those with Pr, Nd or a noble gas.", "properties": {"work of separation": {"bar": "missed, with an error in a change of 1.18 J/m², against a bar of 0.45 and 1.44 for predicting no change", "least_change_taken_as_resolved": "1.45 J/m²"}, "contact potential": {"bar": "missed, with an error in a change of 0.41 eV, against a bar of 0.30 and 0.82 for predicting no change", "least_change_taken_as_resolved": "0.45 eV"}}}, "warnings": ["Nothing tests whether the two crystals would react, or whether this interface could be grown. Other faces, endings or oxygen contents can give very different values."], "substrate": {"formula": "TaN", "space_group": "Fm-3m", "lattice_lengths_A": [4.389, 4.389, 4.389], "face": "(100)", "cells_in_the_ending": 1, "outer_planes_before_relaxing": "TaN, TaN at 2.2 Å", "bare_work_function_eV": 3.09}, "film": {"formula": "Ag", "space_group": "Fm-3m", "lattice_lengths_A": [4.083, 4.083, 4.083], "face": "(100)", "cells_in_the_ending": 1, "outer_planes_before_relaxing": "Ag, Ag at 2.0 Å", "note": "The lattice lengths are the unstrained crystal's, and the bare levels the strained film's.", "bare_work_function_eV": 4.26}, "fit": "9 cells of Ag(100) on 8 of TaN(100), with [01-1] along [001], in 77.0 Å² and 150 atoms; the film is strained by +1.3% and +1.3% in the plane and −1.9% along its normal", "values": {"work_of_separation_J_per_m2": 1.56, "shortest_distance_across_A": 2.41, "contact_potential_eV": 1.16}, "standard_errors": {}, "definitions": {"work_of_separation_J_per_m2": "The energy to part the interface into two relaxed slabs, with the film still strained.", "shortest_distance_across_A": "The shortest distance between an atom of the substrate and one of the film.", "contact_potential_eV": "The film's work function less the substrate's, on the bare faces that join."}, "search": ["the learned potential PET-MAD, with D3's dispersion, relaxed 32 placings, and has a work of separation of 1.42 J/m² for this one", "TaN ends, before relaxing and in one cell of its face, in TaN, TaN at 2.2 Å"], "other_endings": [], "bonding": "shortest distance across 2.41 Å (Ag–N, the film's atom first); contacts within 1.17 times their covalent radii and 0.7 Å of both atoms' shortest: Ag–N 2.6 per nm² at 2.41–2.44 Å, Ag–Ta 15.6 per nm² at 2.87–3.58 Å", "structure": {"cell_A": [[6.206, 6.206, 0.0], [-6.206, 6.206, 0.0], [0.0, 0.0, 38.4]], "symbols": "Ta N Ta N Ta N Ta N Ta N Ta N Ta N Ta N Ta N Ta N Ta N Ta N Ta N Ta N Ta N Ta N Ta N Ta N Ta N Ta N Ta N Ta N Ta N Ta N Ta N Ta N Ta N Ta N Ta N Ta N Ta N Ta N Ta N Ta N Ta N Ta N Ta N Ta N Ta N Ta N Ta N Ta N Ta N Ta N Ta N Ta N Ta N Ta N Ag Ag Ag Ag Ag Ag Ag Ag Ag Ag Ag Ag Ag Ag Ag Ag Ag Ag Ag Ag Ag Ag Ag Ag Ag Ag Ag Ag Ag Ag Ag Ag Ag Ag Ag Ag Ag Ag Ag Ag Ag Ag Ag Ag Ag Ag Ag Ag Ag Ag Ag Ag Ag Ag", "substrate_atoms": 96, "positions_from_the_learned_potential_A": [[-1.83, 4.55, 7.6], [2.83, 9.21, 7.24], [2.87, 9.23, 9.53], [-1.79, 4.58, 9.78], [-1.84, 4.57, 11.99], [2.8, 9.22, 11.78], [2.79, 9.32, 13.98], [-1.7, 4.51, 14.25], [-1.72, 4.52, 16.44], [2.78, 9.33, 16.22], [2.83, 9.22, 18.46], [-1.82, 4.6, 18.64], [-1.83, 7.65, 7.6], [-3.38, 6.11, 7.24], [-3.34, 6.13, 9.53], [-1.79, 7.68, 9.78], [-1.84, 7.67, 11.99], [-3.4, 6.11, 11.78], [-3.26, 6.07, 13.98], [-1.88, 7.79, 14.24], [-1.87, 7.77, 16.43], [-3.25, 6.06, 16.23], [-3.37, 6.1, 18.45], [-1.77, 7.66, 18.63], [1.27, 1.45, 7.6], [5.93, 6.11, 7.24], [5.97, 6.13, 9.53], [1.31, 1.48, 9.78], [1.26, 1.46, 11.99], [5.91, 6.11, 11.78], [5.89, 6.22, 13.99], [-4.8, 7.61, 14.24], [1.39, 1.42, 16.43], [5.88, 6.23, 16.23], [5.98, 6.1, 18.45], [1.29, 1.49, 18.6], [1.27, 4.55, 7.6], [-0.28, 3.0, 7.24], [-0.24, 3.02, 9.53], [1.31, 4.58, 9.78], [1.26, 4.57, 11.99], [-0.3, 3.01, 11.78], [-0.16, 2.97, 13.98], [1.23, 4.69, 14.24], [1.23, 4.67, 16.43], [-0.15, 2.95, 16.24], [-0.29, 3.05, 18.47], [1.33, 4.56, 18.6], [1.27, 7.65, 7.6], [-0.28, 6.11, 7.24], [-0.24, 6.13, 9.53], [1.31, 7.68, 9.78], [1.26, 7.67, 11.99], [-0.3, 6.11, 11.78], [-0.31, 6.22, 13.99], [1.41, 7.61, 14.25], [1.38, 7.63, 16.44], [-0.33, 6.24, 16.23], [-0.22, 6.15, 18.45], [1.29, 7.7, 18.67], [1.27, 10.76, 7.6], [-0.28, 9.21, 7.24], [-0.24, 9.23, 9.53], [1.31, 10.79, 9.78], [1.26, 10.77, 11.99], [-0.3, 9.22, 11.78], [-0.16, 9.17, 13.98], [1.23, 10.89, 14.25], [1.25, 10.87, 16.44], [-0.16, 9.16, 16.22], [-0.22, 9.26, 18.46], [1.32, 10.77, 18.67], [4.38, 4.55, 7.6], [2.83, 3.0, 7.24], [2.87, 3.02, 9.53], [4.42, 4.58, 9.78], [4.36, 4.57, 11.99], [2.8, 3.01, 11.78], [2.79, 3.12, 13.99], [-1.7, 10.71, 14.24], [4.48, 4.52, 16.43], [2.77, 3.14, 16.24], [2.9, 3.01, 18.46], [4.41, 4.6, 18.64], [4.38, 7.65, 7.6], [2.83, 6.11, 7.24], [2.87, 6.13, 9.53], [4.42, 7.68, 9.78], [4.36, 7.67, 11.99], [2.8, 6.11, 11.78], [2.95, 6.07, 13.98], [4.33, 7.79, 14.24], [4.35, 7.77, 16.43], [2.95, 6.06, 16.23], [2.84, 6.16, 18.45], [4.42, 7.67, 18.64], [-2.86, 5.04, 31.16], [-4.93, 5.04, 29.19], [-2.85, 5.04, 27.18], [-4.92, 5.04, 25.19], [-2.87, 5.06, 23.18], [-4.93, 5.03, 21.13], [-0.79, 7.11, 31.16], [-2.86, 7.11, 29.19], [-0.79, 7.11, 27.18], [-2.86, 7.11, 25.18], [-0.77, 7.09, 23.19], [-2.86, 7.11, 21.21], [1.28, 9.18, 31.16], [-0.79, 9.18, 29.19], [1.28, 9.18, 27.18], [-0.79, 9.18, 25.17], [1.28, 9.18, 23.19], [-0.81, 9.18, 21.29], [-0.79, 2.97, 31.16], [-2.86, 2.97, 29.19], [-0.79, 2.97, 27.18], [-2.85, 2.97, 25.18], [-0.76, 2.98, 23.2], [-2.83, 2.97, 21.29], [1.28, 5.04, 31.16], [-0.79, 5.04, 29.19], [1.28, 5.04, 27.18], [-0.79, 5.04, 25.18], [1.28, 5.06, 23.15], [-0.79, 5.05, 21.2], [3.35, 7.11, 31.16], [1.28, 7.11, 29.19], [3.35, 7.11, 27.18], [1.28, 7.11, 25.19], [3.34, 7.09, 23.19], [1.28, 7.13, 21.13], [-4.93, 7.11, 31.16], [-0.79, 0.9, 29.19], [-4.92, 7.11, 27.18], [-0.79, 0.91, 25.18], [-4.93, 7.09, 23.16], [-0.79, 0.91, 21.21], [-2.86, 9.18, 31.16], [1.28, 2.97, 29.19], [-2.85, 9.18, 27.18], [1.28, 2.97, 25.18], [-2.88, 9.18, 23.2], [1.28, 2.98, 21.21], [-0.79, 11.25, 31.16], [3.35, 5.04, 29.19], [-0.79, 11.25, 27.18], [3.35, 5.04, 25.18], [-0.77, 11.26, 23.19], [3.36, 5.05, 21.21]], "relaxed_positions_A": [[-1.83, 4.55, 7.6], [2.83, 9.21, 7.24], [2.87, 9.23, 9.53], [-1.79, 4.58, 9.78], [-1.84, 4.57, 11.99], [2.8, 9.22, 11.78], [3.05, 9.26, 13.99], [-1.52, 4.5, 14.2], [-1.6, 4.44, 16.38], [2.93, 9.26, 16.22], [2.96, 9.13, 18.42], [-1.68, 4.55, 18.56], [-1.83, 7.65, 7.6], [-3.38, 6.11, 7.24], [-3.34, 6.13, 9.53], [-1.79, 7.68, 9.78], [-1.84, 7.67, 11.99], [-3.4, 6.11, 11.78], [-3.13, 5.99, 13.97], [-1.68, 7.64, 14.17], [-1.76, 7.75, 16.36], [-3.14, 6.03, 16.26], [-3.28, 5.97, 18.46], [-1.59, 7.59, 18.48], [1.27, 1.45, 7.6], [5.93, 6.11, 7.24], [5.97, 6.13, 9.53], [1.31, 1.48, 9.78], [1.26, 1.46, 11.99], [5.91, 6.11, 11.78], [6.19, 6.16, 13.99], [-4.59, 7.63, 14.2], [1.52, 1.41, 16.39], [6.03, 6.14, 16.25], [6.23, 6.03, 18.41], [1.43, 1.44, 18.57], [1.27, 4.55, 7.6], [-0.28, 3.0, 7.24], [-0.24, 3.02, 9.53], [1.31, 4.58, 9.78], [1.26, 4.57, 11.99], [-0.3, 3.01, 11.78], [-0.02, 2.85, 13.96], [1.4, 4.51, 14.2], [1.31, 4.58, 16.42], [-0.04, 2.89, 16.21], [-0.12, 3.1, 18.42], [1.51, 4.49, 18.6], [1.27, 7.65, 7.6], [-0.28, 6.11, 7.24], [-0.24, 6.13, 9.53], [1.31, 7.68, 9.78], [1.26, 7.67, 11.99], [-0.3, 6.11, 11.78], [-0.04, 6.14, 14.0], [1.58, 7.61, 14.26], [1.49, 7.6, 16.46], [-0.2, 6.17, 16.24], [-0.0, 6.12, 18.43], [1.44, 7.67, 18.8], [1.27, 10.76, 7.6], [-0.28, 9.21, 7.24], [-0.24, 9.23, 9.53], [1.31, 10.79, 9.78], [1.26, 10.77, 11.99], [-0.3, 9.22, 11.78], [-0.01, 9.07, 13.97], [1.43, 10.73, 14.24], [1.39, 10.78, 16.47], [-0.07, 9.13, 16.25], [0.01, 9.23, 18.45], [1.49, 10.68, 18.83], [4.38, 4.55, 7.6], [2.83, 3.0, 7.24], [2.87, 3.02, 9.53], [4.42, 4.58, 9.78], [4.36, 4.57, 11.99], [2.8, 3.01, 11.78], [3.05, 3.09, 13.99], [-1.49, 10.73, 14.16], [4.54, 4.44, 16.31], [2.87, 3.09, 16.22], [3.06, 2.85, 18.42], [4.56, 4.54, 18.42], [4.38, 7.65, 7.6], [2.83, 6.11, 7.24], [2.87, 6.13, 9.53], [4.42, 7.68, 9.78], [4.36, 7.67, 11.99], [2.8, 6.11, 11.78], [3.05, 5.98, 13.99], [4.52, 7.61, 14.16], [4.5, 7.74, 16.34], [3.04, 6.03, 16.26], [2.88, 6.11, 18.45], [4.57, 7.6, 18.47], [-2.93, 5.01, 31.14], [-4.99, 5.01, 29.17], [-2.92, 5.01, 27.16], [-4.99, 5.01, 25.15], [-2.92, 5.03, 23.15], [-5.01, 5.01, 21.16], [-0.86, 7.08, 31.14], [-2.92, 7.08, 29.17], [-0.85, 7.08, 27.16], [-2.93, 7.09, 25.14], [-0.84, 7.06, 23.14], [-2.93, 7.07, 21.15], [1.21, 9.15, 31.14], [-0.86, 9.15, 29.17], [1.22, 9.15, 27.16], [-0.86, 9.15, 25.13], [1.2, 9.15, 23.15], [-0.89, 9.14, 21.19], [-0.86, 2.94, 31.14], [-2.92, 2.94, 29.17], [-0.85, 2.94, 27.16], [-2.91, 2.94, 25.12], [-0.82, 2.94, 23.14], [-2.89, 2.94, 21.26], [1.21, 5.01, 31.14], [-0.86, 5.01, 29.17], [1.22, 5.01, 27.16], [-0.85, 5.0, 25.14], [1.22, 5.02, 23.12], [-0.84, 5.01, 21.11], [3.28, 7.08, 31.14], [1.21, 7.08, 29.17], [3.29, 7.08, 27.16], [1.22, 7.08, 25.14], [3.3, 7.06, 23.15], [1.24, 7.07, 21.16], [-4.99, 7.08, 31.14], [-0.86, 0.87, 29.17], [-4.99, 7.08, 27.16], [-0.85, 0.88, 25.14], [-5.01, 7.07, 23.12], [-0.87, 0.89, 21.08], [-2.93, 9.15, 31.14], [1.21, 2.94, 29.17], [-2.92, 9.15, 27.16], [1.22, 2.94, 25.14], [-2.94, 9.14, 23.13], [1.21, 2.94, 21.12], [-0.86, 11.22, 31.14], [3.28, 5.01, 29.17], [-0.85, 11.22, 27.16], [3.28, 5.0, 25.14], [-0.85, 11.23, 23.13], [3.31, 5.01, 21.14]], "largest_force_eV_per_A": 0.078}, "run_times": ["structure search with the learned potential PET-MAD and D3 (150 atoms): 210 s on 16 vCPUs (AMD EPYC).", "r²SCAN+rVV10 relaxation of a slab in our DFT code, 4 runs (54 to 150 atoms): 27 to 1,486 s each on 16 vCPUs (AMD EPYC, Intel Xeon).", "r²SCAN+rVV10 single point of a slab in our DFT code, 3 runs (54 to 150 atoms): 36 to 272 s each on 16 vCPUs (AMD EPYC)."]}